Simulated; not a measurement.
{"formula": "LiSr3TaO6", "space_group": "R-3c", "property": "band gap under pressure", "method": {"name": "r²SCAN, from cells of slightly less and more volume with the shape and atoms relaxed, at 0 K", "program": "dft", "known_error": "In our tests of r²SCAN on nine mostly stiff crystals without moments, the gap's dE/d ln V was on average 1.0 eV from the measured one and its dE/dP 7 meV per GPa, though a soft crystal's error per GPa can be many times that."}, "notes": ["The slopes leave out spin–orbit coupling, which can change them.", "The remaining notes are on the crystal's structure and ground state.", "In a wide-gap oxide of Ti, V, Nb, Ta, Mo or W, the gap in r²SCAN is typically 0 to 15% below the measured edge of absorption, by our tests."], "caution": "Some of these results are doubtful; see the notes after them.", "values": {"gap_slope_with_pressure_meV_per_GPa": 5.2, "gap_slope_with_log_volume_eV": -0.53, "least_direct_gap_slope_with_log_volume_eV": -0.53, "hydrostatic_bulk_modulus_GPa": 102}, "structure": {"cell": {"a": 9.81, "c": 11.176}, "sites": [["Li", "6a", 0, 0, 0.25], ["Sr", "18e", 0.3521, 0, 0.25], ["Ta", "6b", 0, 0, 0], ["O", "36f", 0.0246, 0.1761, 0.3957]], "relaxed_in": "r²SCAN", "starting_structure": "a calculated one from the Materials Project"}, "ground_state": {"method": "r²SCAN", "program": "dft", "energy_above_hull_meV_per_atom": 0, "band_gap_eV": 4.35, "band_gap_with_spin_orbit_eV": 4.34, "magnetic_order": "none"}, "notes_on_the_results": {"notes": ["With 2% less and more volume (steps of 0.02 in ln V), and the shape and atoms relaxed, the pressure changes by +2.12 and −1.94 GPa, which is a bulk modulus of 102 GPa. Each 1% of volume changes a by 0.31% and c by 0.38%.", "The r²SCAN gap changes by +10 meV when squeezed and by −11 meV when stretched, so dE/d ln V is −0.53 eV and dE/dP is 5.2 meV per GPa.", "The gap stays direct, so the least direct gap has nearly the same slope.", "A slope of under 1 eV in the volume is within the method's error, so even its sign is unsure."]}, "run_times": {"this_property": ["r²SCAN relaxation in a fixed cell, 5 runs (22 atoms, 128 k-points): from 9 s (1 step) to 17 s (4 steps) on 16 vCPUs (AMD EPYC), summing to 71 s.", "r²SCAN single point with band energies, 3 runs (22 atoms, 32 k-points, bands at 24 k-points): 14 to 16 s each on 4 vCPUs (AMD EPYC), summing to 45 s.", "Together these used 22 vCPU-minutes."]}}